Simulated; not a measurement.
{"formula": "BaSr9Ca2", "space_group": "P4/mmm", "property": "orbital make-up of the electronic states", "method": {"name": "r²SCAN, with Löwdin's projections of the states", "program": "our DFT code", "known_error": "In our tests on 61 crystals, our DFT code and VASP agreed within 0.05 eV on a centre and 1 point on a share nine times in ten, but another choice of orbitals often changes a share by 10 to 60% of itself, and typically moves a centre by 0.1 eV, or by 0.3 for an early metal's d and 0.7 for a metal's p."}, "notes": ["Our DFT code projects the states on free atoms' orbitals, made orthogonal by Löwdin's method, and our own script averages over energy, so counts and shares are approximate.", "A shell's centre is the mean energy of the middle 80% of its filled states, over all its element's atoms, and its marks are the means around their 10% and 90% points. Its count includes its share of the bonds, so a formally empty shell has one too.", "Energies are from the Fermi level, and states are counted down to −17 eV. A shell may have gaps between its marks, so its centre is a mean and needn't be a level. Weight in a distant band can pull a mark far out, and the centre too.", "Densities of states are of both spins, and are converged to about 5%, except beside narrow peaks and in dips. Those at the Fermi level are averaged over about 0.1 eV, so beside a steep edge they take in its tail.", "The rest of the states lies in shells that aren't named, such as most elements' outer s, or in no orbital, as between the atoms. Most metals' empty p shells aren't projected on, so their neighbours' counts and shares take in part of that weight.", "The empty d shells of Ba, Sr and Ca are projected on for the shares, and not for the counts.", "The d shells of Ba, Sr and Ca are wide enough to take in part of the neighbours' states, so their weight at the Fermi level can be too high.", "These states are calculated without spin–orbit coupling, which would split Ba 5p."], "caution": "The crystal's structure or ground state is in some doubt; see the notes after the results.", "values": {"filled_shells": {"Ba 5p": {"electrons_per_atom": 6.0, "centre_eV": -14.75, "lower_mark_eV": -14.8, "upper_mark_eV": -14.7}}, "states_at_the_fermi_level_per_eV_per_atom": 0.78, "mean_states_per_eV_per_atom_in_ranges_from_the_fermi_level": {"−1.5 to 0 eV": 0.84, "−0.3 to 0 eV": 0.76, "0 to 0.3 eV": 1.41, "0 to 1.5 eV": 1.85}, "shares_at_the_fermi_level_percent": {"Sr 4d": 58, "Ba 5d": 11, "Ca 3d": 7, "the rest": 24}, "states_at_the_fermi_level_per_eV_per_atom_of_its_element": {"Ba 5d": 1.01, "Sr 4d": 0.61, "Ca 3d": 0.33}}, "structure": {"cell": {"a": 6.057, "c": 18.186}, "sites": [["Ba", "1a", 0, 0, 0], ["Sr", "1c", 0.5, 0.5, 0], ["Sr", "2e", 0, 0.5, 0.5], ["Sr", "2h", 0.5, 0.5, 0.3393], ["Sr", "4i", 0, 0.5, 0.1771], ["Ca", "2g", 0, 0, 0.3383]], "relaxed_in": "r²SCAN", "starting_structure": "a calculated one from the Alexandria database"}, "ground_state": {"method": "r²SCAN", "program": "our DFT code", "energy_above_hull_meV_per_atom": 25, "magnetic_order": "ferromagnetic", "kind_of_order_is_decided_in_this_method": false}, "notes_on_the_results": {"notes": ["Within 1.5 eV of the Fermi level the density of states, per eV and atom and averaged over about 0.1 eV, is highest (2.12) at +0.45 eV. Within 1.5 eV of the Fermi level it is lowest (0.64) at the lower end of that range.", "The remaining notes are on the crystal's structure and ground state.", "The magnetic order is undecided, since the lowest states are too close to rank with confidence. DFT often gives a metal weak moments that the real one lacks, so this one's may not be real."]}, "run_times": {"this_property": ["Our DFT code, r²SCAN single point with density of states, 4 runs (12 atoms, 108 k-points, 484-point k-mesh for the density of states, spin-polarised): 97 s to 6.6 min each on 16 vCPUs (AMD EPYC), summing to 16 min.", "Of these, the runs added for the analysis of the shells (methods run: r²SCAN) used 2.1 vCPU-hours.", "Of these, the runs added for the analysis of the Fermi level (methods run: r²SCAN) used 2.2 vCPU-hours.", "A calculation may also rest on runs that weren't added for it."]}}